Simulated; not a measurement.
{"formula": "La3Ru2Ge4", "space_group": "C2/m", "property": "Mössbauer parameters", "of": {"nucleus": "99Ru"}, "method": {"name": "r²SCAN", "program": "dft", "known_error": "In our tests its isomer shifts missed 11 measured ones by 0.06 mm/s on average, of a range of 1.9."}, "notes": ["The parameters are for atoms at rest. Velocities are for the γ ray of 89.4 keV. The coupling is eQVzz, for the excited level's tabulated quadrupole moment Q of +231 mb (Stone, IAEA, INDC(NDS)-0833, 2021).", "The isomer shift is against Ru metal, from the density at the nucleus by a straight line that is fitted to the measured shifts of 11 sites. Four of those are complex ions, which we calculated in salts of our own choice. We haven't compared this nucleus's calculated couplings with measured ones."], "values": {"sites": {"Ru": {"isomer_shift_mm_per_s": -0.4, "quadrupole_coupling_mm_per_s": 0.19, "Vzz_1e21_V_per_m2": 2.41, "asymmetry": 0.0, "Vzz_axis": "at 86° to its shortest bond (to Ge)"}}}, "structure": {"cell": {"a": 11.475, "b": 4.377, "c": 8.477, "beta": 108.65}, "sites": [["La", "2a", 0, 0, 0], ["La", "4i", 0.3847, 0, 0.3063], ["Ru", "4i", 0.3056, 0, 0.6376], ["Ge", "4i", 0.1107, 0, 0.3979], ["Ge", "4i", 0.2882, 0, 0.9188]], "relaxed_in": "r²SCAN", "starting_structure": "a calculated one, made by putting other elements into a structure from the Materials Project or the Crystallography Open Database and relaxing it with the learned potential PET-OMat"}, "ground_state": {"method": "r²SCAN", "program": "dft", "energy_above_hull_meV_per_atom": 43, "magnetic_order": "none"}, "notes_on_the_results": {"notes": ["By Löwdin's projections, Ru's d orbitals hold 7.45 electrons, and dxy + dx²−y² − (dxz + dyz)/2 − dz² is +0.08, with z along the axis of Vzz. These counts move charge from anions to cations, so they compare only between sites with like neighbours, and to about 0.03 electron. A positive imbalance makes Vzz more positive, but uneven p orbitals, which aren't counted, often outweigh it."]}, "run_times": {"this_property": ["r²SCAN single point with electric field gradients, 2 runs (9 atoms): 26 s (972 k-points) and 33 s (2,160 k-points) on 16 vCPUs (AMD EPYC).", "r²SCAN single point (9 atoms, 480 k-points): 19 s on 16 vCPUs (AMD EPYC).", "Together these used 21 vCPU-minutes."]}}